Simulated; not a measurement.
{"property": "hyperfine couplings of a paramagnetic defect, as ESR and ENDOR would see them", "host": "polar orthorhombic HfO₂", "formula": "HfO2", "defect": "C on a site of O next to Zr on a site of Hf", "symbol": "C_O–Zr_Hf", "charge": 1, "spin_S": "1/2", "lies_on": "site 2 of O's 2 kinds (4 Hf at a mean 2.18 Å in the crystal)", "method": "Every coupling is calculated by DFT, and not measured, in the plane-wave PAW program VASP 6.6.1 (a patched build), with the tensors as in Szász, Hornos, Marsman and Gali (Phys. Rev. B 88, 075202). Each is under its method's name: the screened hybrid HSE06; DD-PBE0, an unscreened hybrid with a share of 1/ε∞ = 0.212 of exact exchange (with ε∞ from r²SCAN in our DFT code); the meta-GGA r²SCAN; or the GGA PBEsol. With less exact exchange a trapped carrier tends to spread further. The cell has 144 sites, on r²SCAN's lattice from our DFT code, with the Γ point alone, a cutoff of 400 eV and the PAW files C, Hf_sv, O and Zr_sv_GW. The starting structure and the spin came from an earlier search over sites, shapes and spins, in r²SCAN and HSE06 in our DFT code. HSE06 relaxed it at that spin, aiming at forces under 0.05 eV/Å. Each method was then made self-consistent at that one structure and spin, from HSE06's orbitals. The contact term includes VASP's perturbative term for the core's polarisation at C and O, which VASP finds with a GGA's potential in every method. It leaves out the frozen core's polarisation at Hf and Zr. No quadrupole coupling is given for Hf, as the field gradient there depends too much on the PAW file or on spin–orbit coupling. The calculation is scalar-relativistic, with no spin–orbit coupling, and so has no g shift and no orbital term. It has no vibrations either. Nuclear spins, moments and abundances are from EasySpin's table, after Stone (IAEA INDC(NDS)-0658 and 0650).", "lab_check": "For nuclei other than transition-metal guests' own, the method passed its check against 73 measured couplings of 45 centres: HSE06's median error in a coupling's size was 7%, with 65 within 30%. DD-PBE0's was 7%, r²SCAN's 10% and PBEsol's 19%. HSE06's median error in 16 measured quadrupole couplings' sizes was 8%, and 58 of 71 centres had the point group of their source's model. Signs weren't checked, and many of the measured values were read from abstracts or from others' tables. Another 8 measured centres have no finished calculation.", "known_error": "In tests in HSE06 on a few centres, the largest coupling of the atom with the most spin changed by up to 7% in a cell twice as large (5 centres, in SiC, AlN, Si₃N₄ and HfO₂), by up to 3% with a higher cutoff and finer grids (9 centres), and by under 1% when relaxed further (10). In the first two of those tests, weaker couplings changed by up to 11% and 6%. All of those were at the Γ point. For five more centres in smaller cells of InGaZnO₄, In₂O₃ and ZnO, three of them at a mean-value point, the higher cutoff and finer grids changed none by over 4%. In narrower gaps the spin reaches further, and the errors are larger: for Se⁺ in Si, in PBEsol, 512 sites on a mesh changed the nearest Si's coupling by about 20%, and a weaker one by over a factor of two. Each PAW file was tested on a few small radicals or free ions, against all-electron X2C in PySCF in the same functional, with the coupling's operator by our own code. Each isotope below has VASP's error in a for the worst test with s-like spin, and for the worst with pure p or d spin, whose a comes from polarisation alone, where there was such a test. Those errors are percentages of the all-electron HSE06 value, and a positive one lies on the side away from zero. With p or d spin, much of r²SCAN's and PBEsol's difference from HSE06 in a is this error in the core's treatment, so b and the atoms' spins compare the functionals more fairly. The field gradients weren't tested in that way. Quadrupole couplings of B, Zn, Ga, Ge and In may be somewhat off. Searching 61 defects again, with three times the random moves, found a lower state at 7 of their 183 stable charges (4%).", "definitions": "Couplings are for H = S·A·I, with the state's whole spin S, and include the sign of the isotope's magnetic moment. The isotropic part a is the contact term. The axial part b is half of the dipolar principal value of largest size, so an axial tensor has a + 2b along its axis and a − b across it. At g = 2, 28.0 MHz splits a line by 1 mT. Vzz is the electric field gradient's principal value of largest size, and η is |Vxx − Vyy|/|Vzz|. In the methods other than HSE06, b and Vzz are from the principal values whose axes lie nearest to HSE06's. An atom's spin is the net spin, in electrons, of all the space that is nearer to it than to any other atom, so a vacancy's is shared among its neighbours. The parts by angular momentum are those within its PAW sphere, which misses much of a diffuse orbital and can take in some of a neighbour's. Places are in Å from the defect's middle. They and the axes are in the Cartesian frame of the primitive cell below. A small v is a vacancy.", "notes": ["A small a of Zr is rough, and wasn't used in finding the point group. The couplings were calculated with VASP's fine grid doubled. ", "In the search for starts this host's cell held electrons even around isovalent Zr, so a weakly held electron may be partly the host's own."], "structure_in_HSE06": {"in_words": "One Zr lies 0.30 Å from a 7-fold site of Hf, with 7 O at 1.97 to 2.80 Å and 1 C at 2.25 Å. One C lies 0.46 Å from a 4-fold site of O, with 1 O at 1.43 Å, 3 Hf at 2.22 to 2.52 Å and 1 Zr at 2.25 Å. Those two atoms are 2.25 Å apart.", "atoms_as_element_x_y_z_spin": ["Zr -0.64 0.81 0.44 0.00", "C 0.64 -0.81 -0.44 0.65", "O 0.72 -0.80 0.99 0.10", "O -1.34 2.43 -0.44 0.00", "O -1.83 -0.40 1.68 0.00", "O 0.15 1.58 2.26 0.00", "Hf 2.44 -1.86 0.32 -0.01", "O 1.29 1.66 -0.32 0.04", "O -2.07 -0.34 -0.88 0.01", "Hf -0.78 -1.71 -2.09 0.05", "Hf 1.87 0.68 -2.06 0.04", "O -1.29 -2.72 -0.32 0.04", "O 3.34 -0.36 -0.91 0.02", "O -2.41 2.24 2.06 0.00", "O 1.40 -3.51 -0.30 0.01", "O 0.83 -0.72 -3.27 0.00"]}, "spin_on_all_atoms_by_element": {"HSE06": {"C": 0.65, "Hf": 0.1, "O": 0.25, "Zr": 0.0}, "DD-PBE0": {"C": 0.64, "Hf": 0.11, "O": 0.25, "Zr": 0.0}, "r²SCAN": {"C": 0.64, "Hf": 0.1, "O": 0.26, "Zr": 0.0}, "PBEsol": {"C": 0.58, "Hf": 0.12, "O": 0.29, "Zr": 0.0}}, "isotopes": {"¹³C": {"I": "1/2", "γ/2π_MHz/T": 10.708, "natural_abundance_percent": 1.07, "tests_on_radicals": {"with s-like spin": {"all_electron_a_in_HSE06_MHz": 288, "VASP's_error_percent": {"HSE06": 1, "r²SCAN": 9, "PBEsol": 5}}, "with pure p spin": {"all_electron_a_in_HSE06_MHz": 83.2, "VASP's_error_percent": {"HSE06": 5, "r²SCAN": 40, "PBEsol": 19}}, "VASP's_error_in_b_in_HSE06_percent": 3}}, "⁹¹Zr": {"I": "5/2", "γ/2π_MHz/T": -3.975, "Q_barn": -0.176, "natural_abundance_percent": 11.22, "tests_on_radicals": {"with pure d spin": {"all_electron_a_in_HSE06_MHz": 241, "VASP's_error_percent": {"HSE06": 16, "r²SCAN": 58}}, "with s-like spin": {"all_electron_a_in_HSE06_MHz": -255, "VASP's_error_percent": {"HSE06": -12, "r²SCAN": -9, "PBEsol": -10}}, "VASP's_error_in_b_in_HSE06_percent": 0}}, "¹⁷⁷Hf": {"I": "7/2", "γ/2π_MHz/T": 1.728, "Q_barn": 3.37, "natural_abundance_percent": 18.6, "tests_on_radicals": {"with pure d spin": "none", "with s-like spin": {"all_electron_a_in_HSE06_MHz": 511, "VASP's_error_percent": {"HSE06": 10, "r²SCAN": 10, "PBEsol": 12}}, "VASP's_error_in_b_in_HSE06_percent": -7}}, "¹⁷O": {"I": "5/2", "γ/2π_MHz/T": -5.774, "Q_barn": -0.0256, "natural_abundance_percent": 0.038, "tests_on_radicals": {"with s-like spin": {"all_electron_a_in_HSE06_MHz": -275, "VASP's_error_percent": {"HSE06": 3, "r²SCAN": 15, "PBEsol": 6}}, "with pure p spin": {"all_electron_a_in_HSE06_MHz": -58.8, "VASP's_error_percent": {"HSE06": 5, "r²SCAN": 69, "PBEsol": 19}}, "VASP's_error_in_b_in_HSE06_percent": 2}}}, "about_the_shells": "No symmetry was imposed on the runs. The approximate point group has those of the crystal's operations that keep the nearby atoms within 0.07 Å (0.2 Å in a flexible network, if its bonds match), and the main spins and their couplings within 15%, in HSE06 or on a mesh if one was run. Spins and tensors are averaged over it, since the supercell and its k-point often have less symmetry than the defect. Where they split like nuclei by more than that, the group found is too low. A shell is the nuclei of one element that lie about as far from the defect's middle and whose principal values match within about 5% of the largest, by symmetry or by chance. Its values are their mean, and its place, neighbours and axis are those of one of them. Only the defect's own atoms, those with the most spin and the most strongly coupled are given, and none that lies nearly as close to the defect's image in the next cell. The values are for one frozen structure, whose spin can be gathered on fewer atoms than ESR finds. A real centre that hops or tunnels between like distortions shows their average, and one on another of the host's sites may differ.", "approximate_point_group": "C1", "shells": [{"nucleus": "¹³C", "count": 1, "role": "the defect's own and the one with the most spin in HSE06", "place_Å": "0.64 -0.81 -0.44", "neighbours": "1 O at 1.43 Å, 3 Hf at 2.22 to 2.52 Å and 1 Zr at 2.25 Å", "spin_on_each_atom": {"HSE06": 0.646, "DD-PBE0": 0.64, "r²SCAN": 0.64, "PBEsol": 0.585}, "spin_in_its_sphere_in_HSE06": {"s": 0.019, "p": 0.338}, "isotropic_a_MHz": {"HSE06": 55.1, "DD-PBE0": 52.4, "r²SCAN": 115, "PBEsol": 43.9}, "core's_part_of_a_in_HSE06_MHz": -72.5, "axial_b_MHz": {"HSE06": 62.9, "DD-PBE0": 62.5, "r²SCAN": 65.0, "PBEsol": 56.2}, "principal_values_in_HSE06_MHz": [181, -10.2, -5.35], "axis_of_b_in_HSE06": "0.63 0.78 0.00"}, {"nucleus": "⁹¹Zr", "count": 1, "role": "the defect's own", "place_Å": "-0.64 0.81 0.44", "from_the_nearest_atom_with_the_most_spin_Å": 2.25, "neighbours": "7 O at 1.97 to 2.80 Å and 1 C at 2.25 Å", "spin_on_each_atom": {"HSE06": 0.001, "DD-PBE0": 0.001, "r²SCAN": 0.0, "PBEsol": 0.004}, "spin_in_its_sphere_in_HSE06": {"s": -0.001, "d": -0.001}, "isotropic_a_MHz": {"HSE06": 6.58, "DD-PBE0": 6.54, "r²SCAN": 7.64, "PBEsol": 6.67}, "axial_b_MHz": {"HSE06": -0.48, "DD-PBE0": -0.48, "r²SCAN": -0.47, "PBEsol": -0.46}, "principal_values_in_HSE06_MHz": [7.32, 6.8, 5.62], "axis_of_b_in_HSE06": "-0.39 0.02 0.92", "quadrupole_coupling_eQVzz/h_MHz": {"HSE06": 49.6, "DD-PBE0": 49.5, "r²SCAN": 50.2, "PBEsol": 49.2}, "η_in_HSE06": 0.58}, {"nucleus": "¹⁷⁷Hf", "count": 1, "place_Å": "-0.78 -1.71 -2.09", "from_the_nearest_atom_with_the_most_spin_Å": 2.36, "neighbours": "6 O at 2.05 to 2.24 Å and 1 C at 2.36 Å", "spin_on_each_atom": {"HSE06": 0.054, "DD-PBE0": 0.054, "r²SCAN": 0.053, "PBEsol": 0.057}, "spin_in_its_sphere_in_HSE06": {"s": 0.002, "p": 0.004, "d": 0.039}, "isotropic_a_MHz": {"HSE06": 79.1, "DD-PBE0": 78.6, "r²SCAN": 72.9, "PBEsol": 73.1}, "axial_b_MHz": {"HSE06": 7.99, "DD-PBE0": 8.02, "r²SCAN": 7.34, "PBEsol": 7.72}, "principal_values_in_HSE06_MHz": [95.1, 71.8, 70.4], "axis_of_b_in_HSE06": "0.72 0.22 0.66"}, {"nucleus": "¹⁷O", "count": 1, "place_Å": "0.72 -0.80 0.99", "from_the_nearest_atom_with_the_most_spin_Å": 1.43, "neighbours": "1 C at 1.43 Å, 3 Hf at 2.13 to 2.74 Å and 1 Zr at 2.18 Å", "spin_on_each_atom": {"HSE06": 0.103, "DD-PBE0": 0.104, "r²SCAN": 0.103, "PBEsol": 0.109}, "spin_in_its_sphere_in_HSE06": {"s": 0.002, "p": 0.076}, "isotropic_a_MHz": {"HSE06": -12.0, "DD-PBE0": -11.0, "r²SCAN": -22.1, "PBEsol": -5.0}, "core's_part_of_a_in_HSE06_MHz": 14.2, "axial_b_MHz": {"HSE06": -18.5, "DD-PBE0": -18.5, "r²SCAN": -17.2, "PBEsol": -18.2}, "principal_values_in_HSE06_MHz": [-49.0, 7.53, 5.45], "axis_of_b_in_HSE06": "0.63 0.77 -0.13", "quadrupole_coupling_eQVzz/h_MHz": {"HSE06": -7.9, "DD-PBE0": -7.86, "r²SCAN": -7.92, "PBEsol": -7.3}, "η_in_HSE06": 0.14}, {"nucleus": "¹⁷⁷Hf", "count": 1, "place_Å": "1.87 0.68 -2.06", "from_the_nearest_atom_with_the_most_spin_Å": 2.52, "neighbours": "6 O at 2.02 to 2.35 Å and 1 C at 2.52 Å", "spin_on_each_atom": {"HSE06": 0.038, "DD-PBE0": 0.038, "r²SCAN": 0.037, "PBEsol": 0.039}, "spin_in_its_sphere_in_HSE06": {"s": 0.001, "p": 0.004, "d": 0.023}, "isotropic_a_MHz": {"HSE06": 28.4, "DD-PBE0": 27.9, "r²SCAN": 26.2, "PBEsol": 25.0}, "axial_b_MHz": {"HSE06": 6.9, "DD-PBE0": 6.92, "r²SCAN": 6.56, "PBEsol": 6.69}, "principal_values_in_HSE06_MHz": [42.2, 21.9, 21.1], "axis_of_b_in_HSE06": "0.54 0.70 -0.47"}, {"nucleus": "¹⁷O", "count": 1, "place_Å": "1.29 1.66 -0.32", "from_the_nearest_atom_with_the_most_spin_Å": 2.56, "neighbours": "2 Hf at 2.03 to 2.08 Å and 1 Zr at 2.24 Å", "spin_on_each_atom": {"HSE06": 0.043, "DD-PBE0": 0.043, "r²SCAN": 0.043, "PBEsol": 0.046}, "spin_in_its_sphere_in_HSE06": {"s": 0.002, "p": 0.029}, "isotropic_a_MHz": {"HSE06": -20.1, "DD-PBE0": -19.5, "r²SCAN": -22.4, "PBEsol": -16.1}, "core's_part_of_a_in_HSE06_MHz": 4.8, "axial_b_MHz": {"HSE06": -6.4, "DD-PBE0": -6.43, "r²SCAN": -6.65, "PBEsol": -6.66}, "principal_values_in_HSE06_MHz": [-32.9, -13.8, -13.6], "axis_of_b_in_HSE06": "0.25 0.96 0.11", "quadrupole_coupling_eQVzz/h_MHz": {"HSE06": 1.9, "DD-PBE0": 1.85, "r²SCAN": 1.74, "PBEsol": 1.62}, "η_in_HSE06": 0.18}, {"nucleus": "¹⁷O", "count": 1, "place_Å": "-1.29 -2.72 -0.32", "from_the_nearest_atom_with_the_most_spin_Å": 2.72, "neighbours": "3 Hf at 2.04 to 2.15 Å", "spin_on_each_atom": {"HSE06": 0.036, "DD-PBE0": 0.036, "r²SCAN": 0.037, "PBEsol": 0.042}, "spin_in_its_sphere_in_HSE06": {"s": 0.001, "p": 0.025}, "isotropic_a_MHz": {"HSE06": -10.3, "DD-PBE0": -9.98, "r²SCAN": -12.6, "PBEsol": -7.52}, "core's_part_of_a_in_HSE06_MHz": 4.19, "axial_b_MHz": {"HSE06": -5.43, "DD-PBE0": -5.5, "r²SCAN": -5.78, "PBEsol": -6.01}, "principal_values_in_HSE06_MHz": [-21.2, -4.97, -4.86], "axis_of_b_in_HSE06": "0.73 0.66 0.15", "quadrupole_coupling_eQVzz/h_MHz": {"HSE06": 1.67, "DD-PBE0": 1.62, "r²SCAN": 1.5, "PBEsol": 1.26}, "η_in_HSE06": 0.27}, {"nucleus": "¹⁷⁷Hf", "count": 1, "place_Å": "2.21 3.34 0.37", "from_the_nearest_atom_with_the_most_spin_Å": 4.51, "neighbours": "7 O at 2.03 to 2.25 Å", "spin_on_each_atom": {"HSE06": 0.005, "DD-PBE0": 0.005, "r²SCAN": 0.005, "PBEsol": 0.006}, "spin_in_its_sphere_in_HSE06": {"p": 0.001, "d": 0.005}, "isotropic_a_MHz": {"HSE06": 12.1, "DD-PBE0": 12.3, "r²SCAN": 12.8, "PBEsol": 13.1}, "axial_b_MHz": {"HSE06": 1.0, "DD-PBE0": 1.03, "r²SCAN": 1.02, "PBEsol": 1.22}, "principal_values_in_HSE06_MHz": [14.1, 11.1, 11.0], "axis_of_b_in_HSE06": "0.53 0.73 0.43"}], "agreement_between_methods": {"about": "Each is against HSE06. The overlap is 1 − Σ|s − s′|/Σ(|s| + |s′|) over all atoms, and is 1 where their spins are the same. The counts and the mean are over the shells above that have a principal value of 5 MHz or more in HSE06, and the mean is of the changes' sizes, in the principal value whose axis lies nearest to that of HSE06's largest. DD-PBE0 has nearly HSE06's share of exact exchange in this host, so their agreement is little test.", "DD-PBE0": {"overlap_of_the_atoms'_spins": 0.99, "shells_with_the_same_sign_of_a": "8 of 8", "same_strongest_shell": true, "mean_change_in_the_largest_principal_value_percent": 1}, "r²SCAN": {"overlap_of_the_atoms'_spins": 0.99, "shells_with_the_same_sign_of_a": "8 of 8", "same_strongest_shell": true, "mean_change_in_the_largest_principal_value_percent": 13}, "PBEsol": {"overlap_of_the_atoms'_spins": 0.94, "shells_with_the_same_sign_of_a": "8 of 8", "same_strongest_shell": true, "mean_change_in_the_largest_principal_value_percent": 9}}, "host_crystal": {"space_group": "Pca2_1", "primitive_cell_Å": ["0.0000 5.0301 0.0000", "0.0000 0.0000 5.0588", "5.2461 0.0000 0.0000"], "supercell_matrix": [[-2, 1, -1], [1, -2, -1], [-1, -2, 1]], "nearest_image_Å": 12.4}, "run_times": ["a rough start in PBEsol or PBEsol+U, an HSE06 relaxation, and the couplings in HSE06 and then in the three other methods, in VASP (144 atoms): 10,722 s on 16 vCPUs (AMD EPYC)."]}